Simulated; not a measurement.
{"formula": "Cd2SeS", "space_group": "P3m1", "property": "electric field gradients and quadrupole couplings", "method": {"name": "r²SCAN+rVV10", "program": "dft", "known_error": "In our tests on 74 crystals, 83 quadrupole couplings of various elements lay typically 10% from the measured ones, and within 25% four times in five, though small ones can be far off."}, "notes": ["The gradients are for atoms at rest. Vzz is the tensor's principal value of largest size. A coupling is the size of eQVzz/h, for the isotope's tabulated quadrupole moment Q (Stone, IAEA, INDC(NDS)-0833, 2021). A site's number counts its element's sites in the structure's order.", "The remaining notes are on the crystal's structure and ground state.", "The gap in r²SCAN+rVV10 is typically 20 to 30% too narrow, by our tests."], "values": {"sites": {"Cd1": {"Vzz_1e21_V_per_m2": 1.39, "asymmetry": 0.0}, "Cd2": {"Vzz_1e21_V_per_m2": -0.98, "asymmetry": 0.0}, "Se": {"Vzz_1e21_V_per_m2": 2.63, "asymmetry": 0.0}, "S": {"Vzz_1e21_V_per_m2": -0.9, "asymmetry": 0.0, "Vzz_axis": "along c (towards a neighbouring Cd)", "isotope": "33S", "quadrupole_coupling_size_MHz": 1.51, "highest_NQR_line_MHz": 0.757}}}, "structure": {"cell": {"a": 4.227, "c": 6.896}, "sites": [["Cd", "1a", 0, 0, 0], ["Cd", "1b", "1/3", "2/3", 0.4787], ["Se", "1a", 0, 0, 0.6162], ["S", "1b", "1/3", "2/3", 0.111]], "relaxed_in": "r²SCAN+rVV10", "starting_structure": "a calculated one from the Materials Project"}, "ground_state": {"method": "r²SCAN+rVV10", "program": "dft", "energy_above_hull_meV_per_atom": 7, "magnetic_order": "none"}, "notes_on_the_results": {"notes": ["By Löwdin's projections, S's p orbital along the axis of Vzz holds 1.75 electrons, and the two across it 1.74 each on average. These counts move charge from anions to cations, so they compare only between sites with like neighbours, and to about 0.03 electron. In our tests an imbalance of under 0.2 electron followed the gradient poorly."]}, "run_times": {"this_property": ["r²SCAN+rVV10 single point with electric field gradients (4 atoms, 450 k-points): 10 s on 4 vCPUs (AMD EPYC).", "r²SCAN+rVV10 single point (4 atoms, 450 k-points): 11 s on 4 vCPUs (AMD EPYC).", "Together these used 84 vCPU-seconds."]}}